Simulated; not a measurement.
{"formula": "TiMo2Se4S2", "space_group": "P3m1", "property": "Seebeck coefficient against doping and temperature", "of": {"carriers": "holes"}, "method": {"name": "Boltzmann equation at a constant relaxation time, on HSE06's bands with spin–orbit coupling, as our own script fitted them to its levels and r²SCAN's", "program": "The DFT code and BoltzTraP2 26.3.1", "known_error": "In our tests on five undoped semimetals at 300 K, it had the wrong sign in two, and missed the measured coefficients by 8 to 79 μV/K, while it gave another, Fe₂VAl, a false gap of about 1 eV. In later tests with the DFT code on ScAs and WSi₂, whose bands overlap by over 1 eV, it had the right signs, and missed their small coefficients by up to 7 μV/K. Our only test on a doped crystal whose bands overlap by over 0.1 eV in r²SCAN was Cu₃SbSe₄, which is really a semiconductor, and there it missed measured coefficients by up to 370 μV/K. Our checks add no k-points between the lines that a note describes, so a value can occasionally be off by several times what they show, above all where many bands cross near an edge, as in a supercell."}, "notes": ["Each mass is that of one parabolic band with as many holes and the same conductivity or Seebeck coefficient. Those are of the holes alone, and count the undoped crystal's own among them.", "While one sign of carrier conducts, the coefficient depends on how the relaxation time changes with energy, and not on its length. The second set of values has scattering in proportion to the density of states, which in doped crystals missed measurements by more, nearly always falling short, and sometimes had the wrong sign.", "Doping only moves the Fermi level in the static crystal's bands, which is crude at 10²¹ per cm³. Phonon drag and polarons are left out, and whether the crystal can be so doped or so heated isn't calculated."], "caution": "Some of these results are doubtful; see the notes after them.", "values": {"net_doping_per_cm3": [1e+18, 1e+19, 1e+20, 1e+21], "seebeck_coefficient_microvolt_per_K": {"300 K": [-18, 8, 91, 33], "600 K": [0, 7, 67, 72], "900 K": [31, 34, 65, 103]}, "seebeck_coefficient_with_scattering_by_density_of_states_microvolt_per_K": {"300 K": [127, 127, 93, 9], "600 K": [107, 106, 97, 18], "900 K": [90, 90, 87, 31]}, "seebeck_coefficient_by_axis_microvolt_per_K": {"a": {"300 K": [-35, -5, 99, 30], "600 K": [-3, 4, 67, 65], "900 K": [26, 30, 62, 96]}, "c": {"300 K": [121, 110, 17, 226], "600 K": [74, 71, 46, 243], "900 K": [174, 175, 182, 229]}}, "conductivity_over_relaxation_time_1e18_per_ohm_m_s": {"300 K": [1.3, 1.3, 2.6, 25], "600 K": [3.9, 3.9, 4.4, 25], "900 K": [7.2, 7.2, 7.6, 24]}, "conductivity_over_relaxation_time_by_axis_1e18_per_ohm_m_s": {"a": {"300 K": [1.7, 1.7, 3.5, 37], "600 K": [5.6, 5.6, 6.4, 36], "900 K": [10, 10, 11, 34]}, "c": {"300 K": [0.41, 0.44, 0.73, 0.95], "600 K": [0.49, 0.5, 0.56, 2.7], "900 K": [0.6, 0.61, 0.69, 4.0]}}, "undoped_seebeck_coefficient_microvolt_per_K": {"300 K": -21, "600 K": 0, "900 K": 30}, "undoped_seebeck_coefficient_with_scattering_by_density_of_states_microvolt_per_K": {"300 K": 127, "600 K": 107, "900 K": 90}, "undoped_seebeck_coefficient_by_axis_microvolt_per_K": {"a": {"300 K": -38, "600 K": -4, "900 K": 26}, "c": {"300 K": 122, "600 K": 74, "900 K": 174}}, "undoped_conductivity_over_relaxation_time_1e18_per_ohm_m_s": {"300 K": 1.3, "600 K": 3.9, "900 K": 7.1}, "undoped_conductivity_over_relaxation_time_by_axis_1e18_per_ohm_m_s": {"a": {"300 K": 1.7, "600 K": 5.6, "900 K": 10}, "c": {"300 K": 0.4, "600 K": 0.49, "900 K": 0.6}}, "undoped_carriers_of_each_sign_per_cm3": {"300 K": 3.1e+19, "600 K": 1e+20, "900 K": 1.9e+20}, "fermi_level_below_the_valence_band_top_eV": {"300 K": [0.02, 0.02, 0.08, 0.37], "600 K": [0.05, 0.06, 0.09, 0.36], "900 K": [0.08, 0.09, 0.11, 0.34]}, "conductivity_mass_in_electron_masses": {"300 K": [1.1, 1.1, 1.2, 1.1], "600 K": [1.2, 1.2, 1.2, 1.1], "900 K": [1.2, 1.2, 1.2, 1.2]}, "seebeck_mass_in_electron_masses": {"300 K": [0.87, 0.87, 0.84, 1.1], "600 K": [0.9, 0.9, 0.91, 1.2], "900 K": [1.0, 1.0, 1.1, 1.3]}, "highest_power_factor_over_relaxation_time_1e10_W_per_m_K2_s": {"300 K": 3.8, "600 K": 13, "900 K": 26}, "doping_at_that_power_factor_per_cm3": {"300 K": 5e+20, "600 K": 1e+21, "900 K": 1e+21}, "seebeck_coefficient_at_that_power_factor_microvolt_per_K": {"300 K": 54, "600 K": 72, "900 K": 103}, "with_a_coefficient_of_at_least_100_microvolt_per_K": {"highest_power_factor_over_relaxation_time_1e10_W_per_m_K2_s": {"600 K": 10}, "doping_at_that_power_factor_per_cm3": {"600 K": 4e+20}, "seebeck_coefficient_at_that_power_factor_microvolt_per_K": {"600 K": 100}}, "gap_of_these_bands_eV": 0.05}, "structure": {"cell": {"a": 3.315, "c": 19.614}, "sites": [["Ti", "1a", 0, 0, 0], ["Mo", "1a", 0, 0, 0.348], ["Mo", "1b", "1/3", "2/3", 0.6791], ["Se", "1a", 0, 0, 0.595], ["Se", "1a", 0, 0, 0.7635], ["Se", "1b", "1/3", "2/3", 0.2637], ["Se", "1b", "1/3", "2/3", 0.4322], ["S", "1b", "1/3", "2/3", 0.0764], ["S", "1b", "1/3", "2/3", 0.9233]], "relaxed_in": "r²SCAN+rVV10", "starting_structure": "a calculated one from the Alexandria database"}, "ground_state": {"method": "r²SCAN+rVV10", "program": "dft", "energy_above_hull_meV_per_atom": 70, "magnetic_order": "none"}, "notes_on_the_results": {"notes": ["The bands are r²SCAN's, corrected by a fit to HSE06's own levels at 35 k-points. Near the edges the fit misses a point that is left out of it by about 6 meV, on average.", "The bands have a gap of 0.05 eV, against an overlap of 0.15 eV in r²SCAN with spin–orbit coupling. A narrow gap or an overlap can change much with the method, and these results with it. HSE06 was made self-consistent on a thin k-mesh, which can widen a narrow gap by about 0.05 eV.", "The sums count the calculated bands' states within 1.2 eV of the band edges, with BoltzTraP2's limit on the Fermi function's argument (fd._FD_XMAX) set to 60. For the second set, our script finds the mean squared velocity at each energy in bins of 0.005 meV, on up to eight randomly shifted k-meshes.", "BoltzTraP2 interpolated the bands from 417 k-points that symmetry leaves distinct, and misses further points near the edges by about 1 meV. The crystal's lattice planes lie up to 19.6 Å apart, so each k-point near a band edge was put on a line of 16 across the zone, at right angles to those planes. As a check, the sums were repeated with lines of half as many, and with a Fourier series that is smoother from one line to the next, and on a coarser mesh of the interpolated bands, each time with other random shifts. That changes the given tables of Seebeck coefficients and conductivities by 2% or less, with a coefficient's size taken as at least 86 μV/K and at most 500.", "If the real crystal has a gap, even HSE06 may leave it too narrow or closed, since the structure was relaxed without one, which can move the bonds that set it.", "The undoped crystal's own electrons and holes change the coefficient by 10 μV/K or more up to 10²⁰ per cm³ at 300 K, up to 10²⁰ at 600 K and up to 10²⁰ at 900 K, and the second set's often at heavier doping and lower temperature too. Those values, of which some even have their sign reversed, hang on the gap, and on giving electrons and holes the same relaxation time.", "The undoped values hang on the gap, and the coefficient above all on the assumption that electrons and holes have the same relaxation time. At 300 K the two sets disagree even in its sign, so the bands alone don't settle it.", "The values without an axis are for grains of all orientations side by side. It can conduct under 5% as well along c as it does at best, so the coefficient there is of little use, and a few carriers of the other sign can set it.", "The highest power factor is sought among the dopings of 10¹⁷ to 10²¹ per cm³ that give the coefficient the carriers' own sign, and leave the Fermi level within 0.5 eV of the gap. At 600 and 900 K it is still rising at one of those limits. At 300 and 600 K its coefficient is under 100 μV/K in size, so the carriers' own conduction of heat would leave a poor thermoelectric.", "The remaining notes are on the crystal's structure and ground state.", "The ground state's bands, in r²SCAN+rVV10, touch or overlap only slightly, and that functional can close a real gap."]}, "run_times": {"this_property": ["r²SCAN single point, 2 runs (9 atoms): 17 s (98 k-points) and 41 s (450 k-points) on 4 vCPUs (Intel Xeon).", "r²SCAN single point with band energies, 2 runs (9 atoms, 288 k-points): 22 s (bands at 172 k-points) and 28 s (bands at 428 k-points) on 16 vCPUs (Intel Xeon).", "r²SCAN single point with band energies (9 atoms, 288 k-points, bands at 14 k-points): 56 s on 4 vCPUs (Intel Xeon).", "r²SCAN+SOC single point with band energies, 6 runs (9 atoms, 441 k-points): from 47 s (bands at 4 k-points) to 67 s (bands at 80 k-points) on 16 vCPUs (Intel Xeon), summing to 5.7 min.", "Gaussian-process model of a hybrid's correction to the bands, 3 runs: 1 s each on 4 vCPUs (AMD EPYC), summing to 3 s.", "HSE06+SOC single point with band energies, 2 runs (9 atoms, 25 k-points, light settings): 5.5 min (bands at 12 k-points) and 6.1 min (bands at 18 k-points) on 16 vCPUs (Intel Xeon).", "r²SCAN+SOC single point with band energies, 3 runs (9 atoms, 441 k-points, bands at 110 k-points): 75 s to 1.7 min each on 16 vCPUs (Intel Xeon), summing to 4.3 min.", "BoltzTraP2, band interpolation and Boltzmann transport, 4 runs (9 atoms, 8 bands): from 14 s (213 irreducible k-points) to 87 s (417 irreducible k-points) on 4 vCPUs (AMD EPYC), summing to 3.0 min.", "Together these used 6.3 vCPU-hours."]}}